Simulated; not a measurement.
{"formula": "SrCaNiWO6", "space_group": "Pc", "property": "dielectric response", "method": {"name": "r²SCAN+U (U = 2.4 eV on Ni and 3 eV on W) finite displacements for the vibrations and the Born charges, by forces and Berry phases, and HSE06 perturbation theory for the electronic permittivity, at 0 K, in its magnetic order", "program": "dft", "known_error": "In our tests of this method on magnetic insulators in which HSE06 gave a value, most of them with a U, the electronic permittivity was typically 5% from the measured one (12 crystals, whose mean errors reached 10%), and the static one typically 7% (15, many measured at room temperature, whose mean errors reached 21%)."}, "notes": ["The indices and the reflectance, at normal incidence, hold well below the gap and above the vibrations, and the polarisability is by Clausius and Mossotti's relation. A single permittivity is a mean over directions, and the single index and the reflectance follow from the mean electronic permittivity. The principal indices are listed lowest first, and the birefringence is their spread.", "Tensors have x along a and y in the plane of a and b, and a Born tensor is that of the atom at its site's listed position, with a row for each direction of the field. An element's sites are numbered in the structure's order.", "The listed frequencies are harmonic, at Γ and transverse, with each degenerate set given once. Stability away from Γ wasn't calculated.", "The static permittivity is for a cell that keeps its shape, so it leaves out any part from a piezoelectric strain.", "The values leave out spin–orbit coupling.", "The remaining notes are on the crystal's structure and ground state.", "In our tests on oxides of divalent Mn or Ni, the gap in r²SCAN with a U was mostly too narrow, by up to 1.8 eV.", "With spin–orbit coupling a gap in r²SCAN+U is usually too narrow, so it needn't be nearer the real one than the gap without.", "r²SCAN+U can choose the wrong magnetic order, or give one to a crystal that really has none."], "caution": "Some of these results are doubtful; see the notes after them.", "structure": {"cell": {"a": 5.502, "b": 5.567, "c": 9.533, "beta": 125.19}, "sites": [["Sr", "2a", 0, 0.2231, 0], ["Ca", "2a", 0.4825, 0.2964, 0.497], ["Ni", "2a", 0.2444, 0.2474, 0.7492], ["W", "2a", 0.7458, 0.2488, 0.2504], ["O", "2a", 0.0674, 0.0519, 0.2906], ["O", "2a", 0.4443, 0.462, 0.2193], ["O", "2a", 0.5091, 0.0318, 0.7074], ["O", "2a", 0.5632, 0.2711, 0.009], ["O", "2a", 0.9023, 0.2364, 0.49], ["O", "2a", 0.9916, 0.4806, 0.7847]], "relaxed_in": "r²SCAN+U (U = 2.4 eV on Ni and 3 eV on W)", "starting_structure": "a calculated one from the Alexandria database"}, "values": {"static_permittivity": 18.8, "electronic_permittivity": 4.37, "ionic_permittivity": 14.5, "refractive_index": 2.09, "principal_refractive_indices": [2.083, 2.091, 2.095], "birefringence": 0.012, "reflectance_below_the_gap": 0.124, "electronic_polarisability_Å3_per_formula_unit": 15.1, "static_permittivity_tensor": [[18.3, 0, 0.3], [0, 18.5, 0], [0.3, 0, 19.7]], "electronic_permittivity_tensor": [[4.37, 0, 0.03], [0, 4.37, 0], [0.03, 0, 4.36]], "born_charges_e": [{"site": "Sr", "mean": 2.53, "tensor": [[2.58, 0.12, 0.06], [0.13, 2.52, 0.03], [-0.06, 0.1, 2.51]]}, {"site": "Ca", "mean": 2.51, "tensor": [[2.55, 0.13, 0.14], [0.15, 2.49, 0.08], [-0.07, 0.18, 2.48]]}, {"site": "Ni", "mean": 2.56, "tensor": [[2.54, 0.14, -0.2], [-0.12, 2.57, 0.01], [0.17, 0.05, 2.55]]}, {"site": "W", "mean": 7.39, "tensor": [[7.39, 0.22, 0.25], [-0.01, 7.38, -0.11], [-0.09, -0.09, 7.4]]}, {"site": "O1", "mean": -2.48, "tensor": [[-3.2, 1.03, -0.27], [1.2, -2.53, 0.26], [-0.25, 0.14, -1.7]]}, {"site": "O2", "mean": -2.49, "tensor": [[-3.13, 1.15, -0.22], [1.15, -2.62, 0.19], [-0.23, 0.12, -1.73]]}, {"site": "O3", "mean": -2.5, "tensor": [[-2.47, 1.2, -0.32], [1.13, -3.33, 0.4], [-0.23, 0.28, -1.71]]}, {"site": "O4", "mean": -2.5, "tensor": [[-1.81, -0.02, 0.38], [0.06, -1.63, 0.14], [0.41, 0.26, -4.06]]}, {"site": "O5", "mean": -2.49, "tensor": [[-1.83, 0.04, 0.43], [0.09, -1.65, 0.12], [0.58, 0.11, -4.0]]}, {"site": "O6", "mean": -2.52, "tensor": [[-2.62, 1.16, -0.24], [1.18, -3.19, 0.34], [-0.23, 0.29, -1.75]]}], "infrared_active_frequencies_cm-1": [85, 91, 116, 117, 129, 136, 142, 151, 154, 159, 165, 166, 168, 171, 171, 188, 212, 216, 216, 229, 237, 242, 243, 245, 248, 270, 272, 285, 287, 291, 297, 312, 317, 329, 336, 344, 396, 399, 403, 419, 449, 459, 463, 465, 486, 588, 594, 596, 598, 602, 612, 614, 616, 620, 746, 818, 836], "permittivity_that_each_adds": [0.02, 0.07, 0.35, 0.01, 0.07, 0.09, 0.15, 0.26, 0.82, 0.93, 0.05, 0.22, 0.01, 0.5, 0.09, 0.45, 0.23, 0.14, 0.02, 0.01, 0.71, 0.23, 0.06, 0.69, 0.77, 0.0, 0.07, 0.04, 0.01, 0.55, 0.13, 1.52, 0.86, 0.41, 0.95, 1.38, 0.0, 0.05, 0.01, 0.01, 0.0, 0.02, 0.01, 0.01, 0.01, 0.02, 0.5, 0.02, 0.1, 0.23, 0.0, 0.29, 0.29, 0.0, 0.0, 0.0, 0.0], "other_optical_frequencies_cm-1": [], "highest_polar_longitudinal_frequency_cm-1": 837}, "ground_state": {"method": "r²SCAN+U", "program": "dft", "energy_above_hull_meV_per_atom": 12, "magnetic_order": "antiferromagnetic"}, "notes_on_the_results": {"notes": ["Those differ slightly, which adds to the error of any difference between the runs, and can by itself fail a check.", "Perturbation theory here doesn't take r²SCAN with spin, so the electronic permittivity is HSE06's, on the same structure. The field's k-mesh was a little too coarse. So HSE06's response is corrected by half of the change that PBEsol+U shows from that mesh to a converged one, since HSE06's electronic permittivity changed by about that share in our tests. Uncorrected, the mean electronic permittivity is 4.34.", "Of the 14.5 that the ions add to the mean permittivity, 1.52 comes from the vibration at 312 cm⁻¹ (kinetic energy 70% O and 24% W) and 1.38 from that at 344 cm⁻¹ (84% O and 11% W). The lowest vibration that adds 0.1 or more is at 116 cm⁻¹ (65% O and 18% Ca), and adds 0.35. The polar vibrations' mean frequency, weighted by what each adds and taken over inverse squares, is 226 cm⁻¹.", "The lowest optical vibration's kinetic energy is 46% W, 28% Sr and 16% O, and the highest one's 100% O.", "For comparison, the crystal was relaxed again and calculated wholly in PBEsol, with a U of 6.2 eV on Ni and 6.2 eV on W. Its volume there is 0.8% smaller. Its gap on the k-mesh is then 3.46 eV. That gives a mean electronic permittivity of 4.85 and a static one of 19.8, with the lowest vibration at 82 cm⁻¹. That relaxation, and any run in PBEsol with phonons or Berry phases, count in this record's times, but not in its values.", "The remaining notes are on the crystal's structure and ground state.", "The ground state's band edges weren't searched for again with spin–orbit coupling, so its gap with that may be too wide."]}, "run_times": {"this_property": ["r²SCAN+U finite-difference Γ-point phonons with their ground state (40 atoms, 16 k-points, spin-polarised): 32 min on 16 vCPUs (Intel Xeon).", "r²SCAN+U single point with Berry-phase polarisation, 61 runs (40 atoms, 36 k-points, spin-polarised): 41 s to 3.3 min each on 16 vCPUs, summing to 96 min.", "HSE06 single point (40 atoms, 9 k-points, spin-polarised): 2.0 min on 16 vCPUs (Intel Xeon).", "HSE06 DFPT permittivity and Born charges with their ground state (40 atoms, 9 k-points, spin-polarised): 46 min on 32 vCPUs (Intel Xeon).", "PBEsol+U single point (40 atoms, 16 k-points, spin-polarised): 42 s on 4 vCPUs (Intel Xeon).", "PBEsol+U single point, 2 runs (40 atoms, spin-polarised): 71 s (80 k-points) and 96 s (96 k-points) on 16 vCPUs (Intel Xeon).", "PBEsol+U single point with band energies, 4 runs (40 atoms, spin-polarised): from 2.0 min (96 k-points, bands at 29 k-points) to 3.8 min (80 k-points, bands at 73 k-points) on 16 vCPUs (Intel Xeon), summing to 11 min.", "PBEsol+U DFPT permittivity and Born charges with their ground state (40 atoms, 9 k-points, spin-polarised): 4.3 min on 16 vCPUs (Intel Xeon).", "PBEsol+U DFPT permittivity and Born charges with their ground state (40 atoms, 16 k-points, further k-points of its own for the field's response, spin-polarised): 2.0 min on 16 vCPUs (Intel Xeon).", "PBEsol+U relaxation (40 atoms, 16 k-points, spin-polarised, 5 steps): 26 s on 16 vCPUs (Intel Xeon).", "PBEsol+U DFPT Γ-point phonons, permittivity and Born charges with their ground state (40 atoms, 24 k-points, further k-points of its own for the field's response, spin-polarised): 13 min on 16 vCPUs (Intel Xeon).", "Together these used 68 vCPU-hours."]}}